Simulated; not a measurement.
{"formula": "MgAg5Au4", "space_group": "P-1", "property": "plasma frequency and Fermi velocity", "method": {"name": "r²SCAN", "program": "The DFT code and BoltzTraP2 26.3.1", "known_error": "In our tests on 28 metals, its plasma frequencies missed the measured ones by 13% in the median and were mostly too high, most of all in the magnets Fe and FeSn, at 1.7 and 2.6 times the measured."}, "notes": ["The sums over the Fermi surface are at 300 K, without spin–orbit coupling. The plasma frequency is Drude's, unscreened. All electrons are taken to have one mean free path λ, which isn't calculated. Correlations that make electrons heavier are left out."], "caution": "Some of these results are doubtful; see the notes after them.", "values": {"plasma_frequency_eV": 7.51, "rms_fermi_velocity_1e5_m_per_s": 12.0, "resistivity_times_mean_free_path_1e-16_ohm_m2": 10.8, "lowest_plasma_frequency_eV": 7.09, "highest_plasma_frequency_eV": 7.86, "resistivity_times_mean_free_path_along_best_axis_1e-16_ohm_m2": 9.95, "resistivity_times_mean_free_path_along_worst_axis_1e-16_ohm_m2": 12.0}, "structure": {"cell": {"a": 5.007, "b": 5.858, "c": 6.473, "alpha": 76.89, "beta": 74.97, "gamma": 73.66}, "sites": [["Mg", "1a", 0, 0, 0], ["Ag", "1c", 0, 0.5, 0], ["Ag", "2i", 0.2, 0.7985, 0.5996], ["Ag", "2i", 0.403, 0.5969, 0.2004], ["Au", "2i", 0.1938, 0.2959, 0.604], ["Au", "2i", 0.4031, 0.0989, 0.1972]], "relaxed_in": "r²SCAN", "starting_structure": "a calculated one from the Alexandria database"}, "ground_state": {"method": "r²SCAN", "program": "dft", "energy_above_hull_meV_per_atom": 25, "magnetic_order": "none"}, "notes_on_the_results": {"notes": ["The plasma frequency is 7.86 eV at 16° from the normal to the bc plane, 7.55 at 7° from [011] and 7.09 at 16° from [11−1], with a root mean square of 7.51. On their own k-mesh, these sums have 0.26 states per eV and atom at the Fermi level.", "The resistivity times λ is 9.95 × 10⁻¹⁶ Ω m² at 19° from the normal to the bc plane, 10.7 at 6° from [011] and 12.0 at 13° from [11−1], with a harmonic mean of 10.8.", "A check of the slopes at some points suggests that the interpolation makes the plasma frequency about 3% too low."]}, "run_times": {"this_property": ["r²SCAN single point with band energies, 30 runs (10 atoms, 240 k-points): from 18 s to 67 s (both of those: bands at 798 k-points) on 16 vCPUs (AMD EPYC), summing to 14 min.", "BoltzTraP2, band interpolation and Boltzmann transport, 3 runs (10 atoms, 6 bands): from 13 s (212 irreducible k-points) to 20 s (1,597 irreducible k-points) on 4 vCPUs (AMD EPYC), summing to 48 s.", "BoltzTraP2, band interpolation and Boltzmann transport, 2 runs (10 atoms, 6 bands): 47 s (4,422 irreducible k-points) and 9.4 min (12,772 irreducible k-points) on 32 vCPUs.", "Together these used 9.3 vCPU-hours."]}}